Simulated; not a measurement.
{"formula": "Au2Ge", "space_group": "Pbcn", "property": "relaxed structure and formation energy", "method": {"name": "r²SCAN", "program": "dft", "known_error": "On alloys and other crystals with few anions or none in our tests, it missed measured formation enthalpies by 0.05 eV per atom and volumes by 1.5% on average. Its competing phases and elements may have used any of our builds. Put on one zero, their energies agreed within 0.13 meV per atom in nine of ten, but about one magnetic run in fifty ended in another state."}, "notes": ["DFT took every step of the relaxation. No distortion of lower symmetry was looked for, except any that an order of spins or orbitals brings, so the crystal may be unstable against one.", "The values with spin–orbit coupling rest on a further run, with no atom moved. All the others leave it out.", "The hull is built from a list of measured and predicted phases of these elements, in the same method. Most of those were relaxed by a learned potential and then loosely by DFT, which in a few left the potential's cell as it was.", "In our tests the cohesive energies of 22 transition metals missed by 0.4 eV per atom on average, and a compound carries its elements' errors in proportion.", "The states at the Fermi level are averaged over about 0.1 eV.", "A label such as Au1 counts that element's sites, in the structure's order.", "The formation energy is relative to fcc Au and diamond Ge."], "caution": "Some of these results are doubtful; see the notes after them.", "values": {"formation_energy_eV_per_atom": 0.129, "energy_above_hull_meV_per_atom": 129, "cohesive_energy_eV_per_atom": 3.45, "band_gap_eV": 0.0, "states_at_fermi_level_per_eV_per_atom": 0.33, "unenhanced_sommerfeld_coefficient_mJ_per_K2_per_mol_of_atoms": 0.78, "density_g_per_cm3": 13.67, "volume_Å3_per_atom": 18.89, "magnetic_order": "none", "formation_energy_with_spin_orbit_eV_per_atom": 0.126, "band_gap_with_spin_orbit_eV": 0.0, "states_at_fermi_level_with_spin_orbit_per_eV_per_atom": 0.33, "dimensions_of_bonding": 3, "is_polar": false, "nearest_neighbours_Å": {"Au–Ge": 2.58}, "neighbours": {"Au1": "4 Ge at 2.71 Å and 6 Au (2 at 2.82, 2 at 2.86 and 2 at 3.13 Å)", "Au2": "4 Ge (2 at 2.62 and 2 at 3.09 Å) and 6 Au (2 at 2.86, 2 at 2.95 and 2 at 3.08 Å)", "Au3": "3 Ge (1 at 2.58 and 2 at 2.74 Å) and 5 Au at 2.77 to 3.13 Å", "Ge": "7 Au (6 at 2.58 to 2.74 and 1 at 3.09 Å)"}, "shortest_distances_of_other_pairs_Å": {"Ge–Ge": 3.56}, "lowest_mixture_of_other_formulas": [{"formula": "Au", "share_of_atoms": 0.667}, {"formula": "Ge", "share_of_atoms": 0.333}], "energy_above_that_mixture_meV_per_atom": 129}, "structure": {"cell": {"a": 5.73, "b": 6.985, "c": 11.327}, "sites": [["Au", "4a", 0, 0, 0], ["Au", "4c", 0, 0.0548, 0.25], ["Au", "8d", 0.0609, 0.3388, 0.6315], ["Ge", "8d", 0.1315, 0.3298, 0.3923]], "relaxed_in": "r²SCAN", "before_relaxation": {"source": "a guess, made by putting other elements into another crystal's structure, and relaxing or resizing it with learned potentials", "space_group": "Pbcn", "cell": {"a": 7.276, "b": 5.59, "c": 10.833}, "sites": [["Au", "4a", 0, 0, 0], ["Au", "4c", 0, 0.1006, 0.25], ["Au", "8d", 0.1503, 0.3824, 0.6438], ["Ge", "8d", 0.1671, 0.4307, 0.3912]]}}, "notes_on_the_results": {"notes": ["The crystal's relaxation moved far from the starting structure.", "Started from a learned potential's guess instead, DFT ends with 20 of the 24 atoms over 0.15 Å from the places that are given, by up to 0.88 Å for Au, in a cell that is strained by up to 16%. That is 571 meV higher for all 24 atoms together, or 24 meV per atom.", "No lower state came from starting with parallel spins."]}, "run_times": {"relaxation_and_ground_state": ["The learned potential PET-MAD, first guess at the structure, which DFT may not use (24 atoms): 18 s on 4 vCPUs (AMD EPYC).", "r²SCAN single point, 4 runs (24 atoms): from 27 s (72 k-points, light settings) to 43 s (24 k-points, spin-polarised) on 4 vCPUs (Intel Xeon), summing to 2.5 min.", "r²SCAN single point, 14 runs: from 11 s (24 atoms, 90 k-points, light settings) to 2.0 min (48 atoms, 36 k-points, spin-polarised, light settings) on 16 vCPUs (Intel Xeon), summing to 9.2 min.", "r²SCAN relaxation, 5 runs (24 atoms): from 13 s (36 k-points, 2 steps) to 48 s (90 k-points, 7 steps) on 16 vCPUs (Intel Xeon), summing to 2.5 min.", "r²SCAN single point with band energies (24 atoms, 108 k-points, bands at 110 k-points): 70 s on 16 vCPUs (Intel Xeon).", "r²SCAN single point with density of states (24 atoms, 75 k-points, 600-point k-mesh for the density of states): 68 s on 16 vCPUs (Intel Xeon).", "r²SCAN+SOC single point with density of states (24 atoms, 75 k-points, 600-point k-mesh for the density of states): 1.8 min on 16 vCPUs (AMD EPYC).", "Together these used 4.4 vCPU-hours."]}}